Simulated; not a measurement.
{"material": "amorphous SiO₂/largely crystalline HfO₂ with an oxide layer of 75% V and 25% Be", "family": "dipole layers between amorphous silica and largely crystalline hafnia", "design": {"dopant": "Be", "codopant": "V", "share": 75}, "added_cations_1e14_per_cm2": {"Be": 1.81, "V": 5.44}, "method": "Learned potentials made this structure. NEP89 quenched the two films, and PET-MAD relaxed them, and then, with every mass set to 25 u, melted the middle of the stack at 5000 K, held it at 3200 K for 4.5 ps, cooled it to 1400 K in 9 ps and then to 100 K, and relaxed it. r²SCAN at 500 eV (PAW, Γ point, dipole correction) then relaxed it for up to 12 steps, towards 0.12 eV/Å. Atoms tagged 0 stayed where the potentials put them, and those tagged 2 moved as one body. The undoped stacks' and crystalline oxides' values were calculated beforehand in the DFT code, with the same PAW files. A threshold shift is the vacuum step of a blank, which is the same stack with a layer of HfO₂, less this stack's.", "check_against_measurements": "This method missed its check: for six elements, differences between mean shifts were 0.32 V off, where 0.25 was allowed and predicting no change gives 0.44. That supports a large change's direction, and not its size. The other quantities are unchecked. No measured shift was compared for Be. No measured shift was compared for V.", "limits": "There is no silicon channel, gate metal or fixed charge, and the layer was put at the interface by hand. The potentials have no explicit long-range electrostatics. PET-MAD's energies favour large dipoles more than r²SCAN's do, so it probably exaggerates differences between layers. The slab's free faces can set its gap. The melt's height is fixed by an assumed volume for each oxide, which the added thickness mostly repeats.", "note": "This is one small glass. Its step scatters from glass to glass by 0.6 to 1.2 V, depending on the layer, so only the mean of many is a prediction. A state's shares are as the DFT code divides it among the atoms, and another division would give other shares.", "zero_of_the_shifts": "The blank only adds HfO₂ to HfO₂, which should shift nothing, yet its vacuum step lies 0.26 ± 0.05 V from that of the stack with no layer, for an unknown cause. So the zero of these shifts is unsure by about that much, and those from the blank were mostly more negative than the measured ones.", "threshold_shift_of_all_cells_V": {"mean": 0.0, "standard_error": 0.072, "cells": 127, "mean_from_the_stack_with_no_layer": 0.265}, "r2SCAN": {"vacuum_step_hafnia_less_silica_eV": -2.067, "slab_gap_eV": 1.809, "highest_filled_state_shares": {"O": 0.95, "Si": 0.03, "Hf": 0.01, "Be": 0.0, "V": 0.01}, "lowest_empty_state_shares": {"O": 0.23, "Si": 0.0, "Hf": 0.02, "Be": 0.0, "V": 0.75}, "threshold_shift_V": 1.52, "largest_force_left_eV_per_angstrom": 0.113, "dopants": {"Be": {"effective_coordination_number": 3.43, "oxygen_bond_angstrom": 1.613, "share_of_its_oxygens_on_Si": 0.0, "share_of_its_oxygens_on_Hf": 0.57}, "V": {"effective_coordination_number": 3.93, "oxygen_bond_angstrom": 1.724, "share_of_its_oxygens_on_Si": 0.14, "share_of_its_oxygens_on_Hf": 0.59}}, "Si_O_Si_bridges": 45, "oxygens_on_one_Si": 6, "O_O_bonds": 0}, "structure_from_the_learned_potentials": {"cell_angstrom": [10.5, 10.5, 30.0], "elements": "O O Si Si O O O O O Si O O O Si Si Si O O Si O Si O O Si O Si O Si O O O O O O O Si Si O Si O Si Si Si O O O Si Si O Si O O O O Si O O Si O O O O O O Si O O O O O Si O Hf O O O O Hf Hf Hf O O O O O Hf O Hf O Hf O O O O Hf Hf O O Hf O O O Hf Hf Hf O O O O Hf O O Hf O O Hf Hf O O O O O O O O Hf O Hf O O O O Hf O O O Hf Hf O Hf O O Hf O O Be O O O V O V O O O V O V O O O V O O V O O Be O", "tags": "0101110001010011111010110011101101100000001000010100000110111011010100112212122211112121211122221212111212221122211211221221111211121221222112121111111111111111111111111", "positions_angstrom": [[4.548, 9.423, 6.53], [9.439, 3.798, 9.716], [1.286, 8.733, 9.139], [0.757, 1.786, 10.281], [4.05, 1.614, 11.329], [1.807, 0.766, 10.876], [8.358, 1.677, 8.7], [8.595, 7.397, 7.994], [8.01, 4.345, 7.806], [4.23, 5.427, 10.351], [7.079, 8.586, 6.041], [0.038, 5.225, 11.625], [4.397, 6.359, 8.917], [4.321, 5.8, 7.421], [4.396, 0.415, 12.392], [1.697, 9.98, 11.808], [9.824, 1.179, 10.786], [7.81, 4.897, 11.742], [9.155, 5.006, 10.809], [0.946, 1.65, 8.682], [9.413, 7.601, 9.38], [2.76, 8.645, 8.452], [6.014, 1.499, 9.93], [1.403, 3.676, 14.928], [8.089, 6.135, 5.814], [7.242, 4.876, 6.461], [5.406, 9.737, 11.846], [4.578, 2.285, 9.963], [2.982, 10.124, 12.778], [6.336, 0.711, 5.558], [9.307, 9.04, 10.164], [2.76, 5.334, 11.126], [6.229, 2.314, 7.598], [7.155, 7.662, 12.111], [1.561, 4.018, 13.316], [0.662, 1.818, 7.072], [0.393, 9.435, 6.464], [3.767, 2.085, 8.532], [6.037, 2.273, 6.0], [2.039, 2.406, 6.496], [8.977, 3.139, 8.269], [6.831, 1.205, 8.598], [9.442, 10.186, 11.337], [0.237, 0.528, 6.166], [6.647, 10.227, 7.977], [4.456, 2.57, 5.859], [3.451, 2.866, 7.115], [6.81, 9.203, 12.509], [1.895, 8.942, 6.023], [1.481, 4.475, 11.751], [9.952, 2.892, 6.987], [6.951, 3.549, 5.489], [3.434, 4.455, 7.397], [9.718, 8.455, 5.871], [8.378, 7.651, 6.406], [4.696, 3.892, 10.069], [1.328, 3.197, 10.779], [3.227, 8.516, 6.878], [7.974, 10.232, 11.962], [0.212, 10.005, 16.186], [0.169, 9.847, 12.397], [3.613, 6.975, 6.55], [2.082, 8.759, 15.186], [5.332, 6.023, 11.362], [6.135, 9.835, 6.48], [8.74, 6.416, 10.18], [0.512, 7.299, 9.316], [4.934, 9.213, 15.769], [0.296, 9.447, 8.078], [5.799, 5.492, 6.854], [6.729, 6.084, 12.175], [1.777, 8.844, 10.68], [1.422, 0.168, 22.982], [5.257, 8.922, 22.502], [8.593, 8.78, 19.333], [0.054, 0.172, 24.454], [6.108, 5.445, 18.649], [9.259, 1.918, 24.082], [1.421, 7.168, 22.98], [9.259, 8.916, 24.084], [4.065, 3.478, 20.633], [6.377, 7.014, 16.623], [3.372, 8.503, 19.931], [5.924, 9.26, 18.497], [5.302, 7.171, 24.461], [5.174, 5.334, 20.466], [8.114, 0.168, 24.51], [2.67, 3.684, 19.236], [2.534, 1.918, 22.698], [10.372, 5.284, 19.936], [1.159, 3.758, 20.822], [9.184, 1.174, 17.581], [0.054, 7.171, 24.455], [8.114, 3.669, 24.509], [4.006, 8.917, 24.086], [6.67, 7.168, 22.987], [5.059, 1.114, 13.668], [0.007, 5.424, 22.497], [10.5, 1.979, 20.386], [7.782, 1.918, 22.698], [1.442, 1.934, 18.972], [6.51, 0.083, 20.798], [4.259, 2.528, 16.557], [1.422, 3.668, 22.981], [2.257, 7.26, 18.816], [8.113, 7.167, 24.511], [5.302, 0.17, 24.459], [7.783, 5.419, 22.698], [1.106, 7.306, 17.091], [2.532, 0.105, 19.246], [7.784, 8.918, 22.698], [5.302, 3.67, 24.461], [4.006, 5.418, 24.087], [8.824, 0.902, 14.876], [1.355, 5.154, 18.65], [4.007, 1.917, 24.088], [5.218, 8.974, 20.429], [6.081, 7.164, 20.854], [0.007, 8.923, 22.498], [5.256, 5.423, 22.503], [0.683, 7.107, 20.498], [0.054, 3.67, 24.453], [2.861, 3.669, 24.509], [1.049, 9.145, 18.933], [9.208, 0.499, 20.221], [7.833, 0.049, 18.722], [3.06, 9.397, 17.627], [6.671, 0.167, 22.987], [4.004, 0.282, 20.589], [6.574, 3.698, 20.838], [6.949, 1.957, 19.107], [2.862, 0.168, 24.509], [6.765, 0.931, 14.707], [0.007, 1.923, 22.496], [2.535, 8.919, 22.694], [1.189, 0.21, 20.897], [9.258, 5.418, 24.083], [6.67, 3.669, 22.987], [5.255, 1.924, 22.503], [5.275, 1.846, 20.294], [6.498, 5.721, 13.739], [2.861, 7.168, 24.508], [10.217, 9.092, 20.342], [2.534, 5.419, 22.696], [0.528, 2.353, 15.391], [7.657, 3.139, 19.832], [9.774, 7.394, 15.632], [3.922, 1.786, 18.539], [6.831, 9.5, 14.075], [9.999, 1.014, 16.043], [9.489, 5.907, 18.192], [6.212, 8.698, 16.825], [5.568, 4.36, 15.986], [5.928, 1.495, 16.361], [0.643, 4.933, 15.694], [3.222, 9.701, 15.969], [4.015, 4.194, 17.81], [7.012, 4.466, 14.867], [7.582, 9.64, 16.69], [7.142, 2.937, 14.18], [3.368, 5.821, 19.916], [5.168, 5.644, 17.271], [2.894, 3.485, 15.468], [8.343, 4.863, 15.693], [10.296, 6.178, 16.618], [9.162, 3.521, 19.968], [3.109, 0.882, 15.9], [0.648, 8.471, 15.958], [3.901, 6.73, 17.474]]}, "structure_after_r2SCAN": {"cell_angstrom": [10.5, 10.5, 30.0], "elements": "O O Si Si O O O O O Si O O O Si Si Si O O Si O Si O O Si O Si O Si O O O O O O O Si Si O Si O Si Si Si O O O Si Si O Si O O O O Si O O Si O O O O O O Si O O O O O Si O Hf O O O O Hf Hf Hf O O O O O Hf O Hf O Hf O O O O Hf Hf O O Hf O O O Hf Hf Hf O O O O Hf O O Hf O O Hf Hf O O O O O O O O Hf O Hf O O O O Hf O O O Hf Hf O Hf O O Hf O O Be O O O V O V O O O V O V O O O V O O V O O Be O", "tags": "0101110001010011111010110011101101100000001000010100000110111011010100112212122211112121211122221212111212221122211211221221111211121221222112121111111111111111111111111", "positions_angstrom": [[4.548, 9.423, 6.53], [9.438, 3.801, 9.717], [1.286, 8.733, 9.139], [0.742, 1.796, 10.277], [4.039, 1.604, 11.305], [1.784, 0.8, 10.917], [8.358, 1.677, 8.7], [8.595, 7.397, 7.994], [8.01, 4.345, 7.806], [4.235, 5.43, 10.339], [7.079, 8.586, 6.041], [0.033, 5.227, 11.628], [4.397, 6.359, 8.917], [4.321, 5.8, 7.421], [4.391, 0.41, 12.36], [1.683, 9.995, 11.819], [9.811, 1.184, 10.787], [7.809, 4.9, 11.741], [9.153, 5.009, 10.804], [0.946, 1.65, 8.682], [9.413, 7.603, 9.378], [2.76, 8.645, 8.452], [6.02, 1.513, 9.931], [1.413, 3.685, 14.884], [8.089, 6.135, 5.814], [7.242, 4.876, 6.461], [5.397, 9.728, 11.824], [4.58, 2.29, 9.951], [2.984, 10.128, 12.774], [6.336, 0.711, 5.558], [9.306, 9.042, 10.165], [2.762, 5.341, 11.109], [6.229, 2.314, 7.598], [7.157, 7.66, 12.112], [1.573, 4.015, 13.284], [0.662, 1.818, 7.072], [0.393, 9.435, 6.464], [3.767, 2.085, 8.532], [6.037, 2.273, 6.0], [2.039, 2.406, 6.496], [8.977, 3.139, 8.269], [6.831, 1.205, 8.598], [9.435, 10.188, 11.337], [0.237, 0.528, 6.166], [6.647, 10.227, 7.977], [4.456, 2.57, 5.859], [3.451, 2.866, 7.115], [6.799, 9.198, 12.494], [1.895, 8.942, 6.023], [1.481, 4.486, 11.721], [9.952, 2.892, 6.987], [6.951, 3.549, 5.489], [3.434, 4.455, 7.397], [9.718, 8.455, 5.871], [8.378, 7.651, 6.406], [4.702, 3.896, 10.068], [1.32, 3.215, 10.748], [3.227, 8.516, 6.878], [7.964, 10.23, 11.96], [0.229, 10.016, 16.119], [0.156, 9.85, 12.404], [3.613, 6.975, 6.55], [2.08, 8.761, 15.12], [5.33, 6.024, 11.362], [6.135, 9.835, 6.48], [8.742, 6.42, 10.183], [0.512, 7.299, 9.316], [4.907, 9.227, 15.743], [0.296, 9.447, 8.078], [5.799, 5.492, 6.854], [6.73, 6.085, 12.164], [1.764, 8.875, 10.678], [1.33, 0.226, 22.952], [5.164, 8.98, 22.472], [8.545, 8.848, 19.265], [-0.039, 0.23, 24.424], [6.086, 5.507, 18.646], [9.166, 1.976, 24.052], [1.329, 7.226, 22.95], [9.166, 8.975, 24.054], [4.011, 3.528, 20.591], [6.344, 7.018, 16.571], [3.34, 8.546, 19.896], [5.889, 9.301, 18.448], [5.21, 7.229, 24.43], [5.104, 5.387, 20.438], [8.021, 0.226, 24.48], [2.611, 3.745, 19.202], [2.441, 1.976, 22.668], [10.299, 5.343, 19.842], [1.092, 3.821, 20.777], [9.146, 1.193, 17.462], [-0.038, 7.229, 24.425], [8.021, 3.727, 24.479], [3.914, 8.975, 24.055], [6.578, 7.226, 22.956], [5.065, 1.124, 13.63], [-0.086, 5.482, 22.467], [10.455, 2.041, 20.349], [7.689, 1.977, 22.668], [1.401, 1.984, 18.938], [6.447, 0.14, 20.777], [4.261, 2.545, 16.539], [1.329, 3.726, 22.951], [2.225, 7.309, 18.771], [8.021, 7.226, 24.481], [5.21, 0.228, 24.429], [7.69, 5.477, 22.667], [1.086, 7.345, 17.041], [2.488, 0.146, 19.21], [7.692, 8.976, 22.668], [5.21, 3.728, 24.431], [3.913, 5.476, 24.057], [8.838, 0.866, 14.767], [1.304, 5.205, 18.586], [3.914, 1.975, 24.057], [5.178, 9.028, 20.393], [6.016, 7.214, 20.837], [-0.085, 8.981, 22.468], [5.163, 5.481, 22.473], [0.597, 7.152, 20.447], [-0.039, 3.728, 24.423], [2.769, 3.727, 24.479], [1.003, 9.197, 18.9], [9.168, 0.571, 20.117], [7.8, 0.111, 18.632], [3.015, 9.417, 17.591], [6.579, 0.225, 22.957], [3.954, 0.324, 20.556], [6.513, 3.753, 20.803], [6.901, 2.01, 19.07], [2.769, 0.226, 24.479], [6.757, 0.939, 14.666], [-0.086, 1.981, 22.466], [2.443, 8.977, 22.664], [1.129, 0.273, 20.861], [9.166, 5.476, 24.053], [6.578, 3.727, 22.956], [5.163, 1.982, 22.473], [5.218, 1.894, 20.25], [6.496, 5.715, 13.734], [2.768, 7.226, 24.478], [10.16, 9.145, 20.288], [2.441, 5.477, 22.666], [0.519, 2.372, 15.33], [7.597, 3.198, 19.799], [9.804, 7.402, 15.516], [3.894, 1.814, 18.504], [6.8, 9.503, 14.062], [9.992, 1.015, 15.945], [9.447, 5.96, 18.099], [6.185, 8.709, 16.788], [5.602, 4.374, 16.011], [5.922, 1.488, 16.33], [0.665, 4.95, 15.652], [3.197, 9.715, 15.927], [3.993, 4.234, 17.79], [7.031, 4.492, 14.873], [7.56, 9.642, 16.635], [7.165, 2.955, 14.205], [3.292, 5.855, 19.903], [5.151, 5.676, 17.261], [2.894, 3.498, 15.456], [8.378, 4.921, 15.669], [10.29, 6.199, 16.538], [9.098, 3.575, 19.923], [3.11, 0.894, 15.858], [0.647, 8.478, 15.887], [3.882, 6.767, 17.471]]}, "run_times": ["melt and quench of 2 cells with the learned potential PET-MAD, 64 runs (169 atoms): 3,076 to 5,686 s each on 4 vCPUs (AMD EPYC, Intel Xeon).", "r²SCAN relaxation, 127 runs (169 atoms): 107 to 1,197 s each on 16 vCPUs (AMD EPYC, Intel Xeon).", "HSE06 single point, 4 runs (169 atoms): 589 to 665 s each on 16 vCPUs (AMD EPYC)."]}